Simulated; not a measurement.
{"formula": "C15H12AgN3O3S", "space_group": "P-1", "property": "electric field gradients and quadrupole couplings", "method": {"name": "r²SCAN+rVV10", "program": "dft", "known_error": "In our tests on 74 crystals, 83 quadrupole couplings of various elements lay typically 10% from the measured ones, and within 25% four times in five, though small ones can be far off."}, "notes": ["The gradients are for atoms at rest. Vzz is the tensor's principal value of largest size. A coupling is the size of eQVzz/h, for the isotope's tabulated quadrupole moment Q (Stone, IAEA, INDC(NDS)-0833, 2021). A site's number counts its element's sites in the structure's order.", "Our tests had no ²H, and no ¹⁴N in a molecule. Where water or a CH₃, NH₃ or NH₄ group turns, a measured coupling is an average, and can be far smaller.", "The remaining notes are on the crystal's structure and ground state.", "r²SCAN+rVV10 puts Cu's and Ag's filled d levels too high, so such a compound's gap is typically 0.6 to 1.1 eV too narrow, and can close."], "caution": "Some of these results are doubtful; see the notes after them.", "values": {"sites": {"Ag": {"Vzz_1e21_V_per_m2": -16.4, "asymmetry": 0.18}, "C1": {"Vzz_1e21_V_per_m2": 3.01, "asymmetry": 0.81}, "C2": {"Vzz_1e21_V_per_m2": 2.38, "asymmetry": 0.25}, "C3": {"Vzz_1e21_V_per_m2": 3.16, "asymmetry": 0.76}, "C4": {"Vzz_1e21_V_per_m2": -2.8, "asymmetry": 0.95}, "C5": {"Vzz_1e21_V_per_m2": 2.18, "asymmetry": 0.24}, "C6": {"Vzz_1e21_V_per_m2": 3.07, "asymmetry": 0.16}, "C7": {"Vzz_1e21_V_per_m2": 3.26, "asymmetry": 0.25}, "C8": {"Vzz_1e21_V_per_m2": 3.37, "asymmetry": 0.03}, "C9": {"Vzz_1e21_V_per_m2": 3.42, "asymmetry": 0.67}, "C10": {"Vzz_1e21_V_per_m2": 2.77, "asymmetry": 0.23}, "C11": {"Vzz_1e21_V_per_m2": 4.26, "asymmetry": 0.18}, "C12": {"Vzz_1e21_V_per_m2": 2.9, "asymmetry": 0.2}, "C13": {"Vzz_1e21_V_per_m2": 2.72, "asymmetry": 0.51}, "C14": {"Vzz_1e21_V_per_m2": 2.07, "asymmetry": 0.79}, "C15": {"Vzz_1e21_V_per_m2": -2.24, "asymmetry": 0.91}, "O1": {"Vzz_1e21_V_per_m2": 21.8, "asymmetry": 0.73, "isotope": "17O", "quadrupole_coupling_size_MHz": 13.5, "highest_NQR_line_MHz": 3.74}, "O2": {"Vzz_1e21_V_per_m2": 21.4, "asymmetry": 0.86, "isotope": "17O", "quadrupole_coupling_size_MHz": 13.2, "highest_NQR_line_MHz": 3.58}, "O3": {"Vzz_1e21_V_per_m2": 21.3, "asymmetry": 0.98, "isotope": "17O", "quadrupole_coupling_size_MHz": 13.2, "highest_NQR_line_MHz": 3.5}, "N1": {"Vzz_1e21_V_per_m2": -6.27, "asymmetry": 0.05, "Vzz_axis": "at 59° to its shortest bond (to C)", "isotope": "14N", "quadrupole_coupling_size_MHz": 3.1, "highest_NQR_line_MHz": 2.36}, "N2": {"Vzz_1e21_V_per_m2": 0.33, "asymmetry": 0.5, "Vzz_axis": "towards a neighbouring O", "isotope": "14N", "quadrupole_coupling_size_MHz": 0.164, "highest_NQR_line_MHz": 0.143}, "N3": {"Vzz_1e21_V_per_m2": -6.63, "asymmetry": 0.04, "Vzz_axis": "at 56° to its shortest bond (to C)", "isotope": "14N", "quadrupole_coupling_size_MHz": 3.28, "highest_NQR_line_MHz": 2.49}, "H1": {"Vzz_1e21_V_per_m2": 2.8, "asymmetry": 0.07, "isotope": "2H", "quadrupole_coupling_size_MHz": 0.193, "highest_NQR_line_MHz": 0.148}, "H2": {"Vzz_1e21_V_per_m2": 2.88, "asymmetry": 0.08, "isotope": "2H", "quadrupole_coupling_size_MHz": 0.199, "highest_NQR_line_MHz": 0.153}, "H3": {"Vzz_1e21_V_per_m2": 2.77, "asymmetry": 0.07, "isotope": "2H", "quadrupole_coupling_size_MHz": 0.191, "highest_NQR_line_MHz": 0.147}, "H4": {"Vzz_1e21_V_per_m2": 2.83, "asymmetry": 0.05, "isotope": "2H", "quadrupole_coupling_size_MHz": 0.196, "highest_NQR_line_MHz": 0.149}, "H5": {"Vzz_1e21_V_per_m2": 2.75, "asymmetry": 0.06, "isotope": "2H", "quadrupole_coupling_size_MHz": 0.19, "highest_NQR_line_MHz": 0.145}, "H6": {"Vzz_1e21_V_per_m2": 2.78, "asymmetry": 0.07, "isotope": "2H", "quadrupole_coupling_size_MHz": 0.192, "highest_NQR_line_MHz": 0.147}, "H7": {"Vzz_1e21_V_per_m2": 2.9, "asymmetry": 0.08, "isotope": "2H", "quadrupole_coupling_size_MHz": 0.201, "highest_NQR_line_MHz": 0.154}, "H8": {"Vzz_1e21_V_per_m2": 2.76, "asymmetry": 0.07, "isotope": "2H", "quadrupole_coupling_size_MHz": 0.191, "highest_NQR_line_MHz": 0.146}, "H9": {"Vzz_1e21_V_per_m2": 2.7, "asymmetry": 0.04, "isotope": "2H", "quadrupole_coupling_size_MHz": 0.187, "highest_NQR_line_MHz": 0.142}, "H10": {"Vzz_1e21_V_per_m2": 2.71, "asymmetry": 0.02, "isotope": "2H", "quadrupole_coupling_size_MHz": 0.187, "highest_NQR_line_MHz": 0.141}, "H11": {"Vzz_1e21_V_per_m2": 2.88, "asymmetry": 0.06, "isotope": "2H", "quadrupole_coupling_size_MHz": 0.199, "highest_NQR_line_MHz": 0.152}, "H12": {"Vzz_1e21_V_per_m2": 2.59, "asymmetry": 0.02, "isotope": "2H", "quadrupole_coupling_size_MHz": 0.179, "highest_NQR_line_MHz": 0.135}, "S": {"Vzz_1e21_V_per_m2": -21.2, "asymmetry": 0.88, "isotope": "33S", "quadrupole_coupling_size_MHz": 35.6, "highest_NQR_line_MHz": 20.0}}}, "structure": {"cell": {"a": 9.659, "b": 9.411, "c": 10.021, "alpha": 115.45, "beta": 112.41, "gamma": 98.56}, "sites": [["Ag", "2i", 0.1389, 0.1718, 0.2677], ["C", "2i", 0.0324, 0.5916, 0.7895], ["C", "2i", 0.1166, 0.4852, 0.7704], ["C", "2i", 0.1291, 0.7108, 0.6696], ["C", "2i", 0.2125, 0.4924, 0.6962], ["C", "2i", 0.22, 0.6111, 0.6478], ["C", "2i", 0.2299, 0.7614, 0.2791], ["C", "2i", 0.2616, 0.8844, 0.4367], ["C", "2i", 0.3247, 0.662, 0.2655], ["C", "2i", 0.3374, 0.0188, 0.1347], ["C", "2i", 0.3952, 0.9175, 0.5852], ["C", "2i", 0.4293, 0.0409, 0.7492], ["C", "2i", 0.4381, 0.9294, 0.1106], ["C", "2i", 0.4544, 0.4284, 0.6178], ["C", "2i", 0.4552, 0.6883, 0.4073], ["C", "2i", 0.4984, 0.8242, 0.5714], ["O", "2i", 0.0537, 0.1433, 0.9606], ["O", "2i", 0.0778, 0.0543, 0.7342], ["O", "2i", 0.2698, 0.2756, 0.9757], ["N", "2i", 0.036, 0.7026, 0.7388], ["N", "2i", 0.1352, 0.1587, 0.8903], ["N", "2i", 0.3657, 0.1369, 0.2863], ["H", "2i", 0.0423, 0.4098, 0.1529], ["H", "2i", 0.1087, 0.3965, 0.8114], ["H", "2i", 0.1293, 0.8013, 0.63], ["H", "2i", 0.1306, 0.7399, 0.1649], ["H", "2i", 0.1853, 0.9575, 0.4494], ["H", "2i", 0.2272, 0.9911, 0.0262], ["H", "2i", 0.2916, 0.6244, 0.5901], ["H", "2i", 0.2952, 0.5596, 0.1412], ["H", "2i", 0.3496, 0.1092, 0.7625], ["H", "2i", 0.3915, 0.432, 0.5035], ["H", "2i", 0.4087, 0.8368, -0.0173], ["H", "2i", 0.4629, 0.4443, 0.2727], ["S", "2i", 0.3073, 0.3478, 0.6651]], "relaxed_in": "r²SCAN+rVV10", "starting_structure": "a measured one from the Crystallography Open Database"}, "ground_state": {"method": "r²SCAN+rVV10", "program": "dft", "energy_above_hull_meV_per_atom": 347, "magnetic_order": "none"}, "notes_on_the_results": {"notes": ["By Löwdin's projections, N1's p orbital along the axis of Vzz holds 1.55 electrons, and the two across it 1.20 each on average; N2's p orbital along the axis of Vzz holds 0.98 electrons, and the two across it 1.08 each on average; N3's p orbital along the axis of Vzz holds 1.56 electrons, and the two across it 1.20 each on average. These counts move charge from anions to cations, so they compare only between sites with like neighbours, and to about 0.03 electron. In our tests such counts followed large changes of a gradient, but not always those of about 10%.", "Where the asymmetry is near 1, Vzz's sign and axis say little.", "The remaining notes are on the crystal's structure and ground state.", "Its volume ends 6% smaller than in the measured structure from which it began. The calculation leaves out thermal and zero-point expansion."]}, "run_times": {"this_property": ["r²SCAN+rVV10 single point with electric field gradients (70 atoms, 4×4×4 k-mesh): 54 s on 16 vCPUs (Intel Xeon).", "r²SCAN+rVV10 single point (70 atoms, 4×4×4 k-mesh): 39 s on 16 vCPUs (AMD EPYC).", "Together these used 25 vCPU-minutes."]}}